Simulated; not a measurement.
{"formula": "MnPSe3", "space_group": "R-3", "property": "band gap", "method": {"name": "HSE06, without phonons or spin–orbit coupling", "program": "dft", "known_error": "In our tests on eight chalcogenides of divalent manganese, HSE06 missed the measured gap by 0.3 eV on average, and was about 1 eV too narrow in the one oxide."}, "notes": ["HSE06's band edges were sought on its k-mesh, at points where the ground state's bands lie at or near their edges, and where its own levels pointed to a narrower gap. So a place that symmetry doesn't fix is usually taken from those bands, and is only rough.", "Coordinates of k are in the reciprocal axes of the conventional cell.", "The remaining notes are on the crystal's structure and ground state.", "r²SCAN+rVV10 can choose the wrong magnetic order, or give one to a crystal that really has none."], "values": {"band_gap_eV": 2.42, "gap_type": "indirect, but nearly direct", "valence_top_at": "near k = (0.31, −0.16, 0.21)", "conduction_bottom_at": "near k = (0.33, 0.33, 0.1)", "least_direct_gap_eV": 2.44, "least_direct_gap_at": "near k = (0.65, −0.32, 0.59)"}, "measured": ["Measured: band gap 2.27 eV (rhombohedral van der Waals layered, optical absorption).", "Measured: band gap 2.29 eV (295 K, optical transmission).", "Measured: optical gap 2.5 eV."], "structure": {"cell": {"a": 6.354, "c": 20.071}, "sites": [["Mn", "6c", 0, 0, 0.1675], ["P", "6c", 0, 0, 0.4446], ["Se", "18f", -0.0009, 0.3351, 0.2512]], "relaxed_in": "r²SCAN+rVV10", "starting_structure": "a calculated one from the Materials Project"}, "ground_state": {"method": "r²SCAN+rVV10", "program": "dft", "energy_above_hull_meV_per_atom": 0, "band_gap_eV": 1.58, "magnetic_order": "antiferromagnetic"}, "run_times": {"this_property": ["HSE06 single point with band energies (10 atoms, 36 k-points, bands at 3 k-points, spin-polarised): 99 s on 16 vCPUs (AMD EPYC)."]}}